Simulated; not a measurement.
{"formula": "CeIr3", "space_group": "R-3m", "property": "plasma frequency and Fermi velocity", "method": {"name": "r²SCAN", "program": "The DFT code and BoltzTraP2 26.3.1", "known_error": "In our tests on 28 metals, its plasma frequencies missed the measured ones by 13% in the median and were mostly too high, most of all in the magnets Fe and FeSn, at 1.7 and 2.6 times the measured."}, "notes": ["BoltzTraP2 interpolated the bands from 728 irreducible k-points. The sums over the Fermi surface are at 300 K, without spin–orbit coupling. The plasma frequency is Drude's, unscreened. All electrons are taken to have one mean free path λ, which isn't calculated. Correlations that make electrons heavier are left out.", "These are the figures of the magnetic order that is given, and can change much with that order.", "Where Ce's 4f states lie at the Fermi level, their correlation can make the real velocity and plasma frequency far lower.", "The remaining notes are on the crystal's structure and ground state.", "r²SCAN leaves the 4f electron of trivalent Ce at the Fermi level, which can make an insulator a metal. A partly filled 4f shell has several states in r²SCAN, and a calculation can end in one that is up to 0.1 eV per atom above the lowest."], "caution": "The crystal's structure or ground state is in some doubt; see the notes after the results.", "values": {"plasma_frequency_eV": 2.28, "rms_fermi_velocity_1e5_m_per_s": 2.27, "resistivity_times_mean_free_path_1e-16_ohm_m2": 22.6, "lowest_plasma_frequency_eV": 2.16, "highest_plasma_frequency_eV": 2.51, "resistivity_times_mean_free_path_along_best_axis_1e-16_ohm_m2": 20.2, "resistivity_times_mean_free_path_along_worst_axis_1e-16_ohm_m2": 24.1, "spin_polarisation_of_current_percent": -12}, "structure": {"cell": {"a": 5.291, "c": 26.413}, "sites": [["Ce", "3a", 0, 0, 0], ["Ce", "6c", 0, 0, 0.1384], ["Ir", "3b", 0, 0, 0.5], ["Ir", "6c", 0, 0, 0.3333], ["Ir", "18h", 0.1663, 0.8337, 0.2511]], "relaxed_in": "r²SCAN", "starting_structure": "a measured one from the Crystallography Open Database"}, "ground_state": {"method": "r²SCAN", "program": "dft", "energy_above_hull_meV_per_atom": 0, "magnetic_order": "ferromagnetic", "kind_of_order_is_decided_in_this_method": false}, "notes_on_the_results": {"notes": ["The plasma frequency is 2.16 eV in the ab plane and 2.51 along c, with a root mean square of 2.28.", "The resistivity times λ is 24.1 × 10⁻¹⁶ Ω m² in the ab plane and 20.2 along c, with a harmonic mean of 22.6.", "The mean plasma frequency is 1.51 eV for the majority spin and 1.71 eV for the minority spin, which add in squares. In these sums the two spins have 0.34 and 0.35 states per eV and atom, with root-mean-square velocities of 2.15 and 2.37 × 10⁵ m/s. With one relaxation time, the current's spin polarisation is 12%, in favour of the minority spin.", "The remaining notes are on the crystal's structure and ground state.", "The magnetic order is undecided, since the lowest states are too close to rank with confidence. DFT often gives a metal weak moments that the real one lacks, so this one's may not be real."]}, "run_times": {"this_property": ["r²SCAN single point with band energies, 8 runs (12 atoms, 512 k-points, spin-polarised): from 95 s (bands at 132 k-points) to 2.3 min (bands at 320 k-points) on 16 vCPUs (AMD EPYC), summing to 16 min.", "BoltzTraP2, band interpolation and Boltzmann transport, 4 runs (12 atoms, 28 bands): from 8 s (48 irreducible k-points) to 14 s (728 irreducible k-points) on 4 vCPUs (AMD EPYC), summing to 39 s.", "Together these used 4.4 vCPU-hours."]}}